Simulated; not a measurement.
{"formula": "Sr2Rh5B4", "space_group": "Fmmm", "property": "shifts of the vibrations at Γ with pressure", "method": {"name": "harmonic modes at Γ, from force constants by perturbation theory in r²SCAN, in cells with 2% less and more volume, with the shape and atoms relaxed", "program": "The DFT code, with our own scripts for the modes and their slopes", "known_error": "In our only test on a metal, Sb, the slope was nearly twice the measured one, while in 14 insulators without moments, half of 62 measured slopes, all under 10 cm⁻¹ per GPa, were met within 0.4."}, "notes": ["A Grüneisen parameter is −d ln ν/d ln V, and a slope is that times the frequency over the bulk modulus, both at zero pressure and 0 K.", "In our tests, two codes' Grüneisen parameters differed by up to 0.15 for lines above 170 cm⁻¹, and mostly by up to 0.4 for those from 90 to 150, and none under 90 was compared. For a line near 90 cm⁻¹ that pressure softens fast, they were −5.9 and −4.4.", "In our tests on 20 non-magnetic metals in r²SCAN, 1.5 times the k-points along each axis changed the highest line's Grüneisen parameter by 3% or less in 18, and by 10 and 14% in the other two.", "The k-points can move a metal's low modes far: in our tests a denser mesh raised one by half in one metal, and made a large imaginary one real in another."], "caution": "Some of these results are doubtful; see the notes after them.", "values": {"highest_mode_slope_cm-1_per_GPa": 6.4, "highest_mode_gruneisen_parameter": 1.53, "least_gruneisen_parameter_of_modes_from_50_cm-1": 0.8, "modes": [{"frequency_cm-1": 108, "symmetry": "B1u", "allowed_in": "infrared", "gruneisen_parameter": 2.1, "slope_cm-1_per_GPa": 1.4, "kinetic_energy_and_motion": "Sr 73%, Rh 25%"}, {"frequency_cm-1": 115, "symmetry": "B3u", "allowed_in": "infrared", "gruneisen_parameter": 2.2, "slope_cm-1_per_GPa": 1.6, "kinetic_energy_and_motion": "Sr 49%, Rh 48%"}, {"frequency_cm-1": 123, "symmetry": "B1u", "allowed_in": "infrared", "gruneisen_parameter": 4.2, "slope_cm-1_per_GPa": 3.2, "kinetic_energy_and_motion": "Rh 98%"}, {"frequency_cm-1": 123, "symmetry": "B2g", "allowed_in": "Raman", "gruneisen_parameter": 1.3, "slope_cm-1_per_GPa": 1.0, "kinetic_energy_and_motion": "Sr 88%"}, {"frequency_cm-1": 127, "symmetry": "B3u", "allowed_in": "infrared", "gruneisen_parameter": 0.8, "slope_cm-1_per_GPa": 0.6, "kinetic_energy_and_motion": "Rh 94%"}, {"frequency_cm-1": 131, "symmetry": "B2u", "allowed_in": "infrared", "gruneisen_parameter": 2.6, "slope_cm-1_per_GPa": 2.2, "kinetic_energy_and_motion": "Rh 73%, Sr 26%"}, {"frequency_cm-1": 136, "symmetry": "B3g", "allowed_in": "Raman", "gruneisen_parameter": 2.1, "slope_cm-1_per_GPa": 1.8, "kinetic_energy_and_motion": "Sr 98%"}, {"frequency_cm-1": 137, "symmetry": "B3u", "allowed_in": "infrared", "gruneisen_parameter": 1.4, "slope_cm-1_per_GPa": 1.2, "kinetic_energy_and_motion": "Rh 83%, Sr 17%"}, {"frequency_cm-1": 165, "symmetry": "Ag", "allowed_in": "Raman", "gruneisen_parameter": 1.0, "slope_cm-1_per_GPa": 1.1, "kinetic_energy_and_motion": "Sr 100%"}, {"frequency_cm-1": 175, "symmetry": "Au", "allowed_in": "neither Raman nor infrared", "gruneisen_parameter": 1.54, "slope_cm-1_per_GPa": 1.7, "kinetic_energy_and_motion": "Rh 100%"}, {"frequency_cm-1": 179, "symmetry": "B2u", "allowed_in": "infrared", "gruneisen_parameter": 1.64, "slope_cm-1_per_GPa": 1.8, "kinetic_energy_and_motion": "Rh 51%, Sr 44%"}, {"frequency_cm-1": 179, "symmetry": "B2g", "allowed_in": "Raman", "gruneisen_parameter": 0.91, "slope_cm-1_per_GPa": 1.0, "kinetic_energy_and_motion": "Rh 86%"}, {"frequency_cm-1": 191, "symmetry": "B3u", "allowed_in": "infrared", "gruneisen_parameter": 2.06, "slope_cm-1_per_GPa": 2.5, "kinetic_energy_and_motion": "Rh 95%"}, {"frequency_cm-1": 217, "symmetry": "B2u", "allowed_in": "infrared", "gruneisen_parameter": 2.54, "slope_cm-1_per_GPa": 3.5, "kinetic_energy_and_motion": "Rh 93%"}, {"frequency_cm-1": 217, "symmetry": "B1g", "allowed_in": "Raman", "gruneisen_parameter": 1.23, "slope_cm-1_per_GPa": 1.7, "kinetic_energy_and_motion": "Rh 99%"}, {"frequency_cm-1": 227, "symmetry": "B1u", "allowed_in": "infrared", "gruneisen_parameter": 1.58, "slope_cm-1_per_GPa": 2.3, "kinetic_energy_and_motion": "Rh 86%"}, {"frequency_cm-1": 241, "symmetry": "B2u", "allowed_in": "infrared", "gruneisen_parameter": 1.26, "slope_cm-1_per_GPa": 1.9, "kinetic_energy_and_motion": "Rh 87%"}, {"frequency_cm-1": 257, "symmetry": "B3g", "allowed_in": "Raman", "gruneisen_parameter": 1.54, "slope_cm-1_per_GPa": 2.5, "kinetic_energy_and_motion": "Rh 91%"}, {"frequency_cm-1": 377, "symmetry": "B1u", "allowed_in": "infrared", "gruneisen_parameter": 1.97, "slope_cm-1_per_GPa": 4.7, "kinetic_energy_and_motion": "B 87%; stretches Rh–B"}, {"frequency_cm-1": 396, "symmetry": "B3g", "allowed_in": "Raman", "gruneisen_parameter": 1.42, "slope_cm-1_per_GPa": 3.5, "kinetic_energy_and_motion": "B 95%; stretches Rh–B"}, {"frequency_cm-1": 397, "symmetry": "B2u", "allowed_in": "infrared", "gruneisen_parameter": 1.44, "slope_cm-1_per_GPa": 3.6, "kinetic_energy_and_motion": "B 81%, Rh 19%; stretches Rh–B"}, {"frequency_cm-1": 429, "symmetry": "B3u", "allowed_in": "infrared", "gruneisen_parameter": 1.7, "slope_cm-1_per_GPa": 4.6, "kinetic_energy_and_motion": "B 90%; stretches Rh–B"}, {"frequency_cm-1": 450, "symmetry": "B2g", "allowed_in": "Raman", "gruneisen_parameter": 1.31, "slope_cm-1_per_GPa": 3.7, "kinetic_energy_and_motion": "B 98%; stretches Rh–B"}, {"frequency_cm-1": 458, "symmetry": "Ag", "allowed_in": "Raman", "gruneisen_parameter": 1.24, "slope_cm-1_per_GPa": 3.6, "kinetic_energy_and_motion": "B 100%; stretches Rh–B"}, {"frequency_cm-1": 473, "symmetry": "B1u", "allowed_in": "infrared", "gruneisen_parameter": 2.62, "slope_cm-1_per_GPa": 7.8, "kinetic_energy_and_motion": "B 92%; stretches Rh–B"}, {"frequency_cm-1": 499, "symmetry": "Au", "allowed_in": "neither Raman nor infrared", "gruneisen_parameter": 1.14, "slope_cm-1_per_GPa": 3.6, "kinetic_energy_and_motion": "B 100%; stretches Rh–B"}, {"frequency_cm-1": 519, "symmetry": "B2u", "allowed_in": "infrared", "gruneisen_parameter": 2.37, "slope_cm-1_per_GPa": 7.7, "kinetic_energy_and_motion": "B 94%; stretches Rh–B"}, {"frequency_cm-1": 529, "symmetry": "B1g", "allowed_in": "Raman", "gruneisen_parameter": 0.83, "slope_cm-1_per_GPa": 2.8, "kinetic_energy_and_motion": "B 99%; stretches Rh–B"}, {"frequency_cm-1": 565, "symmetry": "B3g", "allowed_in": "Raman", "gruneisen_parameter": 2.04, "slope_cm-1_per_GPa": 7.3, "kinetic_energy_and_motion": "B 98%; stretches Rh–B"}, {"frequency_cm-1": 665, "symmetry": "Ag", "allowed_in": "Raman", "gruneisen_parameter": 1.53, "slope_cm-1_per_GPa": 6.4, "kinetic_energy_and_motion": "B 100%; stretches Rh–B"}], "bulk_modulus_GPa": 159, "percent_change_of_axes_for_1_percent_of_volume": {"a": 0.31, "b": 0.44, "c": 0.25}}, "structure": {"cell": {"a": 5.54, "b": 10.062, "c": 11.257}, "sites": [["Sr", "8i", 0, 0, 0.3562], ["Rh", "4a", 0, 0, 0], ["Rh", "8e", 0.25, 0.25, 0], ["Rh", "8f", 0.25, 0.25, 0.25], ["B", "16m", 0, 0.1649, 0.1281]], "relaxed_in": "r²SCAN", "starting_structure": "a calculated one from the Materials Project"}, "ground_state": {"method": "r²SCAN", "program": "dft", "energy_above_hull_meV_per_atom": 1, "magnetic_order": "none"}, "notes_on_the_results": {"notes": ["If it's really a metal, free electrons largely hide the infrared lines.", "A separate calculation of its harmonic spectrum, by frozen waves, found no imaginary mode at its own wavevectors."]}, "run_times": {"this_property": ["r²SCAN relaxation in a fixed cell, 6 runs (11 atoms, 640 k-points): from 10 s (1 step) to 31 s (4 steps) on 16 vCPUs (AMD EPYC), summing to 1.9 min.", "r²SCAN DFPT Γ-point phonons with their ground state, 3 runs (11 atoms, 640 k-points): 16 to 24 min each on 16 vCPUs (AMD EPYC), summing to 60 min.", "Together these used 17 vCPU-hours."]}}